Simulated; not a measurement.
{"formula": "NaCaInBr6", "space_group": "P-31c", "property": "band gap", "method": {"name": "HSE06, without phonons or spin–orbit coupling, but for the values that name the coupling", "program": "dft", "known_error": "In our tests on 31 oxides and halides of Zn, Cd, Ga, In, Ge, Sn or Sb, HSE06's gap was nearly always narrower than the measured one, by 0.55 eV on average."}, "values": {"band_gap_eV": 3.77, "gap_type": "direct", "valence_top_at": "Γ", "conduction_bottom_at": "Γ", "least_direct_gap_eV": 3.77, "band_gap_with_spin_orbit_eV": 3.69}, "structure": {"cell": {"a": 7.073, "c": 12.761}, "sites": [["Na", "2b", 0, 0, 0], ["Ca", "2c", "1/3", "2/3", 0.25], ["In", "2d", "2/3", "1/3", 0.25], ["Br", "12i", 0.0202, 0.3607, 0.6272]], "relaxed_in": "r²SCAN+rVV10", "starting_structure": "a calculated one from the Alexandria database"}, "ground_state": {"method": "r²SCAN+rVV10", "program": "dft", "energy_above_hull_meV_per_atom": 14, "band_gap_eV": 3.11, "magnetic_order": "none"}, "notes_on_the_results": {"notes": ["The gap with spin–orbit coupling is HSE06's, less the 0.08 eV that the coupling takes from the gap in r²SCAN on this structure."]}, "run_times": {"this_property": ["HSE06 single point with band energies (18 atoms, 12 k-points, bands at 3 k-points): 48 s on 16 vCPUs (Intel Xeon).", "r²SCAN single point, 2 runs (18 atoms): 14 s (32 k-points) and 16 s (75 k-points) on 4 vCPUs (Intel Xeon).", "r²SCAN single point with band energies (18 atoms, 32 k-points, bands at 24 k-points): 11 s on 16 vCPUs (Intel Xeon).", "r²SCAN single point with band energies (18 atoms, 32 k-points, bands at 4 k-points): 15 s on 4 vCPUs (Intel Xeon).", "r²SCAN+SOC single point with band energies (18 atoms, 32 k-points, with a search for the band edges over many further k-points): 23 s on 16 vCPUs (Intel Xeon).", "Together these used 25 vCPU-minutes.", "Of these, the runs added for a study of the band edges with spin–orbit coupling (methods run: r²SCAN, r²SCAN+SOC) used 12 vCPU-minutes.", "A calculation may also rest on runs that weren't added for it."]}}